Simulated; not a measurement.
{"formula": "Ba3Sn2O7", "space_group": "I4/mmm", "property": "point defect", "of": {"defect": "interstitial H"}, "method": {"name": "HSE06 supercell at one k-point, with the atoms held where r²SCAN left them after a search in PBEsol, and corrected for its size", "program": "VASP 6.6.1, with our DFT code for the band gap and the permittivities, and pydefect 0.10.1 for the correction", "known_error": "Hydrogen's levels were 0.09 eV from measured ones on average in eight semiconductors, though in wide gaps it came out deep where a shallow state is also seen."}, "notes": ["Charges from +1 to −1 were calculated, in a supercell of 108 atoms whose images lie 12.4 Å apart. There, at one mean-value k-point, away from Γ, VASP relaxed eleven defect structures with PBEsol, and then, with r²SCAN, the best at each charge that the defect held. A relaxation stops, often at its first step in the second functional, once it is predicted to gain under 4 meV more in the first or 8 meV in the second, and that gain is counted. One that runs out of steps may have up to 50 meV left. The size correction (after Kumagai and Oba) uses a static permittivity of 14.0 to 18.8 by axis.", "VASP then ran HSE06 on three of the defect's structures and on the perfect cell, with the atoms held. Those are the states that were stable in r²SCAN or might become so, and the hybrid hasn't tested any other charge. The valence-band top is the perfect cell's highest level, moved by r²SCAN's step from its k-point to the true top, and the gap of 3.5 eV is HSE06's by our DFT code. These values leave out spin–orbit coupling, which hardly changes the ground state's gap.", "Only its likeliest places were calculated, so a lower one may have been missed. Only the nearest neighbours are listed, so longer bonds may be left out.", "The remaining notes are on the crystal's structure and ground state.", "The gap in r²SCAN is typically 20 to 30% too narrow, by our tests."], "caution": "Some of these results are doubtful; see the notes after them.", "structure": {"cell": {"a": 4.148, "c": 21.564}, "sites": [["Ba", "2a", 0, 0, 0], ["Ba", "4e", 0, 0, 0.1853], ["Sn", "4e", 0, 0, 0.4038], ["O", "2b", 0, 0, 0.5], ["O", "4e", 0, 0, 0.3084], ["O", "8g", 0, 0.5, 0.0952]], "relaxed_in": "r²SCAN", "starting_structure": "a calculated one from the Open Quantum Materials Database"}, "values": {"host_band_gap_eV": 3.54, "stable_charges": [1, -1], "further_charges_may_be_stable": true, "transition_levels": [{"charges": "+1/-1", "above_valence_band_eV": 3.5, "below_conduction_band_eV": 0.04}]}, "ground_state": {"method": "r²SCAN", "program": "our DFT code", "energy_above_hull_meV_per_atom": 0, "magnetic_order": "none"}, "notes_on_the_results": {"notes": ["As the Fermi level rises through the gap, the defect's charge goes from +1 to −1. (+1/−1) lies 3.50 eV above the valence-band top and 0.04 eV below the conduction-band bottom. It takes more than one electron at once, but there the charge 0 lies 0.02 eV higher by a hydrogen-like estimate, so near that a negative U isn't shown.", "Counting from the valence-band top, the study from r²SCAN's energies, in the same gap, has (+1/−1) at 3.48 eV.", "At a charge of +1, it has 1 O at 0.97 Å. At a charge of −1, it has 4 Ba at 2.43 Å and 4 O at 2.65 Å.", "The level (+1/−1) lies so near the conduction-band bottom that the charge −1 may not be stable. HSE06 often makes so wide a gap too narrow, by a few tenths of an eV or, in the widest, by over 2 eV, so levels may lie further from one edge or both than is given, and one just inside the true gap may be missed."]}, "run_times": {"this_property": ["Our DFT code, r²SCAN single point (12 atoms, 64 k-points): 6 s on 4 vCPUs (Intel Xeon 6975P-C).", "Our DFT code, HSE06 single point with band energies (12 atoms, 64 k-points, bands at 1 k-point): 16 min on 16 vCPUs (Intel Xeon).", "Our DFT code, r²SCAN single point with band energies (12 atoms, 147 k-points, bands at 4 k-points): 6 s on 4 vCPUs (AMD EPYC).", "Our DFT code, r²SCAN DFPT Γ-point phonons, permittivity and Born charges with their ground state (12 atoms, 100 k-points, further k-points of its own for the field's response): 27 s on 16 vCPUs (AMD EPYC).", "pydefect, finite-size charge corrections, 14 runs: 2 to 4 s each on 4 vCPUs, summing to 32 s.", "Its runs, timed or not, include those on the perfect crystal, and the semilocal search for the defect's structures."]}}